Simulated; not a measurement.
{"formula": "Mn3O2F6", "space_group": "P-1", "property": "relaxed structure and formation energy", "method": {"name": "r²SCAN+U (U = 1.7 eV on Mn)", "program": "dft", "known_error": "On oxides and halides with a U in our tests, it missed measured formation enthalpies by 0.03 eV per atom and volumes by 1% on average. Its competing phases and elements may have used any of our builds. Put on one zero, their energies agreed within 0.13 meV per atom in nine of ten, but about one magnetic run in fifty ended in another state."}, "notes": ["A learned potential took the relaxation's first steps, and DFT finished it. No distortion of lower symmetry was looked for, except any that an order of spins or orbitals brings, so the crystal may be unstable against one.", "The hull is built from a list of measured and predicted phases of these elements, in the same method. Most of those were relaxed by a learned potential and then loosely by DFT, which in a few left the potential's cell as it was.", "The energies of the metals with a U, and of O₂, F₂ and Cl₂, each have a shift that is fitted to measured formation enthalpies.", "In our tests on fluorides of Cr and Co, the method favoured the metal's higher valence by about 0.2 eV per metal atom, which bears on the energy above the hull.", "A label such as Mn1 counts that element's sites, in the structure's order.", "The formation energy is relative to Mn's fitted energy, O₂'s fitted energy and F₂'s fitted energy.", "r²SCAN+U can choose the wrong magnetic order, or give one to a crystal that really has none."], "caution": "Some of these results are doubtful; see the notes after them.", "values": {"formation_energy_eV_per_atom": -2.454, "energy_above_hull_meV_per_atom": 64, "band_gap_eV": 0.0, "states_at_fermi_level_per_eV_per_atom": 0.02, "unenhanced_sommerfeld_coefficient_mJ_per_K2_per_mol_of_atoms": 0.05, "density_g_per_cm3": 4.13, "volume_Å3_per_atom": 11.35, "magnetic_order": "ferromagnetic", "kind_of_order_is_decided_in_this_method": false, "net_moment_μB_per_formula_unit": 11.0, "dimensions_of_bonding": 3, "is_polar": false, "nearest_neighbours_Å": {"Mn–F": 1.82, "Mn–O": 1.85}, "neighbours": {"Mn1 and Mn2": "2 O at 1.89 to 1.90 Å and 4 F at 1.96 to 2.08 Å [MnO₂F₄ octahedron, angles 78 to 102°]", "Mn3": "4 F at 1.82 to 2.05 Å and 2 O at 1.95 and 2.05 Å [MnF₄O₂ octahedron, uneven bonds, angles 80 to 96°]", "Mn4": "4 F at 1.82 to 1.91 Å and 2 O at 1.85 and 1.86 Å [MnF₄O₂ octahedron, angles 83 to 95°]", "O1": "3 Mn (1 at 1.86, 1 at 1.90 and 1 at 1.95 Å)", "O2": "3 Mn (1 at 1.85, 1 at 1.89 and 1 at 2.05 Å)", "F1 and F6": "2 Mn (1 at 1.82 and 1 at 2.05 to 2.08 Å) (135 to 139° apart)", "F2 and F5": "2 Mn at 1.86 to 2.00 Å (98 to 100° apart)", "F3 and F4": "2 Mn at 1.87 to 2.05 Å (141° apart)"}, "shortest_distances_of_other_pairs_Å": {"Mn–Mn": 2.9}, "lowest_mixture_of_other_formulas": [{"formula": "MnF3", "space_group": "C2/c", "share_of_atoms": 0.727, "formation_energy_eV_per_atom": -2.774, "structure_is_from": "the Materials Project"}, {"formula": "MnO2", "space_group": "P4_2/mnm", "share_of_atoms": 0.273, "formation_energy_eV_per_atom": -1.836, "structure_is_from": "the Materials Project"}], "energy_above_that_mixture_meV_per_atom": 64}, "structure": {"cell": {"a": 4.717, "b": 5.41, "c": 9.826, "alpha": 94.87, "beta": 91.21, "gamma": 91.18}, "sites": [["Mn", "1a", 0, 0, 0], ["Mn", "1f", 0.5, 0, 0.5], ["Mn", "2i", 0.0236, 0.2482, 0.7451], ["Mn", "2i", 0.474, 0.2318, 0.2443], ["O", "2i", 0.1754, 0.0239, 0.1762], ["O", "2i", 0.3429, 0.0216, 0.6763], ["F", "2i", 0.1548, 0.7942, 0.421], ["F", "2i", 0.1776, 0.2864, 0.9223], ["F", "2i", 0.2343, 0.5354, 0.6903], ["F", "2i", 0.2789, 0.5052, 0.1883], ["F", "2i", 0.3143, 0.2802, 0.4161], ["F", "2i", 0.3411, 0.8088, 0.9167]], "relaxed_in": "r²SCAN+U (U = 1.7 eV on Mn)", "before_relaxation": {"source": "a calculated one from the Materials Project", "space_group": "P-1", "cell": {"a": 4.784, "b": 5.53, "c": 10.072, "alpha": 94.47, "beta": 90.97, "gamma": 92.41}, "sites": [["Mn", "1a", 0, 0, 0], ["Mn", "1f", 0.5, 0, 0.5], ["Mn", "2i", 0.0194, 0.2436, 0.7465], ["Mn", "2i", 0.474, 0.2359, 0.2453], ["O", "2i", 0.1838, 0.0162, 0.1741], ["O", "2i", 0.3391, 0.0068, 0.6745], ["F", "2i", 0.1645, 0.7958, 0.4209], ["F", "2i", 0.1833, 0.277, 0.9241], ["F", "2i", 0.2414, 0.5178, 0.6886], ["F", "2i", 0.2719, 0.4984, 0.1862], ["F", "2i", 0.3075, 0.2805, 0.4121], ["F", "2i", 0.3356, 0.7968, 0.913]]}}, "notes_on_the_results": {"notes": ["The states at the Fermi level are averaged over about 0.1 eV. Its bands overlap so little that this average may be what gives it most of them, so they and the Sommerfeld coefficient are only rough.", "Another state ties with parallel spins, which are shown by convention.", "Through their 2 O and 4 F, Mn1 and Mn2 each share edges with 2 Mn, and corners with 4 Mn (Mn–O/F–Mn 127 to 139°). Through their 2 O and 4 F, Mn3 and Mn4 each share an edge with 1 Mn, and corners with 6 Mn (Mn–O/F–Mn 127 to 141°).", "No other structure of this formula was found to lie lower.", "The magnetic order is undecided, since the lowest states are too close to rank with confidence.", "Occupations of the d shells' natural orbitals, out of 1 for each spin, with U = 1.7 eV on Mn: Mn1, majority 1.00, 0.99 × 2, 0.97, 0.46 and minority 0.22, 0.11, 0.09, 0.06, 0.04; Mn2, majority 1.00, 0.99 × 2, 0.97, 0.49 and minority 0.22, 0.11, 0.09, 0.06, 0.04; Mn3, majority 0.99 × 3, 0.92, 0.40 and minority 0.21, 0.15, 0.07 × 3; Mn4, majority 0.99 × 3, 0.54, 0.45 and minority 0.27, 0.25, 0.13, 0.11, 0.10.", "The electrons with a U may settle in several states, and this is the lowest that a search found in this cell.", "Any gap is under 0.05 eV, as the valence and conduction bands touch or nearly do. They are at most 0.01 eV apart.", "The crystal comes out as a metal with its U, which suits insulators: a U favours moments, and an order of charges or orbitals that would open a gap can be missed."]}, "run_times": {"relaxation_and_ground_state": ["The learned potential PET-OMat, first guess at the structure, which DFT may not use (22 atoms): 10 s on 4 vCPUs (Intel Xeon).", "r²SCAN+U single point, 54 runs (spin-polarised): from 10 s (22 atoms, 40 k-points) to 2.2 min (44 atoms, 80 k-points) on 16 vCPUs, summing to 35 min.", "r²SCAN+U single point, 6 runs (22 atoms, 24 k-points, spin-polarised, light settings): 15 to 27 s each on 4 vCPUs (Intel Xeon), summing to 2.2 min.", "r²SCAN+U search for the lowest filling of the orbitals, 2 runs (22 atoms, 12 k-points, spin-polarised, light settings): 29 to 57 s each on 4 vCPUs (Intel Xeon).", "r²SCAN+U search for the lowest filling of the orbitals (44 atoms, 8 k-points, spin-polarised, light settings): 1.9 min on 16 vCPUs (Intel Xeon).", "r²SCAN+U relaxation, 10 runs (spin-polarised): from 72 s (22 atoms, 72 k-points, 12 steps) to 10 min (44 atoms, 84 k-points, 10 steps) on 16 vCPUs (Intel Xeon), summing to 30 min.", "r²SCAN+U single point with band energies, 4 runs (22 atoms, 384 k-points, spin-polarised): from 80 s (bands at 7 k-points) to 2.5 min (bands at 227 k-points) on 16 vCPUs (Intel Xeon), summing to 7.8 min.", "Together these used 20 vCPU-hours."]}}